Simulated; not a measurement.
{"formula": "Ge", "space_group": "P6_3/mmc", "property": "Bader charges", "method": {"name": "r²SCAN, with Bader's analysis of the density", "program": "our DFT code", "known_error": "In our tests on over 100 crystals, our DFT code's and VASP's mean charges of an element differed by 0.01 e in the median, and by about 0.3 e at most, in perchlorates, where our DFT code's match a calculation with all the electrons."}, "notes": ["A Bader charge is not an oxidation state: in a salt it's usually smaller, and in an alloy it also counts how the atoms share the space.", "Our own script averages the atoms' charges, and gives any maximum of the density on a bond between two like atoms of a non-metal or metalloid to those atoms."], "caution": "The crystal's structure or ground state is in some doubt; see the notes after the results.", "values": {"mean_charges_e": {"Ge": 0.0}, "mean_basin_volumes_Å3": {"Ge": 22.8}}, "structure": {"cell": {"a": 3.996, "c": 6.603}, "sites": [["Ge", "4f", "1/3", "2/3", 0.063]], "relaxed_in": "r²SCAN", "starting_structure": "a calculated one from the Materials Project"}, "ground_state": {"method": "r²SCAN", "program": "our DFT code", "energy_above_hull_meV_per_atom": 16, "magnetic_order": "none"}, "notes_on_the_results": {"notes": ["The remaining notes are on the crystal's structure and ground state.", "Another structure of this formula, a measured one (COD 9011999) in space group Fd-3m, lies 15 meV per atom below the crystal.", "In r²SCAN, a gap as narrow as this crystal's is often half the real one, or less."]}, "run_times": {"this_property": ["Our DFT code, r²SCAN single point with Bader charges (4 atoms, 2,890 k-points): 7 s on 4 vCPUs (AMD EPYC)."]}}